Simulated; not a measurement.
{"formula": "NdCrO4", "space_group": "I4_1/amd", "property": "lattice thermal conductivity", "of": {"temperature_K": 300}, "method": {"name": "harmonic phonons by finite displacements in r²SCAN+U", "program": "Our DFT code for the forces and phonopy 4.13 for the interpolation, with our own scripts for the force constants and sums", "known_error": "In our tests of r²SCAN, 11 of 136 crystals with a measured structure had an imaginary mode, and in 7 crystals whose lowest mode was at 20i to 73i cm⁻¹, VASP's lay within 9 cm⁻¹ of it."}, "notes": ["Our tests of these vibrations against measurement had no crystal with a partly filled 4f shell in the core.", "The remaining notes are on the crystal's structure and ground state.", "Nd is calculated as trivalent, with its 4f electrons held in the core, so their moment and levels are left out. Its PAW file is pslibrary's, regenerated with an added f projector that was set by agreement with VASP.", "r²SCAN+U can choose the wrong magnetic order, or give one to a crystal that really has none."], "caution": "Some of these results are doubtful; see the notes after them.", "values": {"conductivity_W_per_m_K": null}, "structure": {"origin_choice": 2, "cell": {"a": 7.327, "c": 6.408}, "sites": [["Nd", "4a", 0, 0.75, 0.125], ["Cr", "4b", 0, 0.25, 0.375], ["O", "16h", 0, 0.073, 0.2041]], "relaxed_in": "r²SCAN+U (U = 1 eV on Cr)", "starting_structure": "a measured one from the Crystallography Open Database"}, "ground_state": {"method": "r²SCAN+U", "program": "our DFT code", "energy_above_hull_meV_per_atom": 0, "magnetic_order_without_4f_moments": "antiferromagnetic"}, "notes_on_the_results": {"notes": ["No conductivity was calculated, since the Boltzmann equation needs every phonon to be real.", "There are imaginary modes at 4 of the 4 wavevectors that were calculated. The lowest calculated mode is 126i cm⁻¹ at Γ. It has 100% of its kinetic energy on O, and moves the atoms mostly perpendicular to c. O moves furthest. So the crystal would distort at 0 K, unless zero-point motion prevents it. Heat can make such a structure stable, which harmonic phonons can't show.", "The remaining notes are on the crystal's structure and ground state.", "In our tests on oxides of tetravalent or pentavalent Cr, so narrow a gap in r²SCAN with a U was typically a quarter of HSE06's. So it may be several times too narrow, though the only one that we could set against measurement was too wide."]}, "run_times": {"this_property": ["Our DFT code, r²SCAN+U single point (12 atoms, 360 k-points, spin-polarised): 45 s on 4 vCPUs (AMD EPYC).", "Our DFT code, r²SCAN+U single point, 28 runs (spin-polarised): from 44 s (12 atoms, 360 k-points) to 2.0 min (24 atoms, 180 k-points) on 16 vCPUs (AMD EPYC), summing to 43 min.", "Our DFT code, PBEsol+U single point, 5 runs (12 atoms, spin-polarised): from 5 s (3×3×3 k-mesh, light settings) to 2.0 min (4×4×4 k-mesh) on 4 vCPUs (AMD EPYC), summing to 2.8 min.", "Our DFT code, PBEsol+U search for the lowest filling of the orbitals, 2 runs (12 atoms, 3×3×3 k-mesh, spin-polarised, light settings): 5 s to 2.5 min each on 4 vCPUs (AMD EPYC).", "Our DFT code, PBEsol+U relaxation (12 atoms, 5×5×5 k-mesh, spin-polarised, 5 steps): 59 s on 4 vCPUs (AMD EPYC).", "Our DFT code, PBEsol+U single point with band energies (12 atoms, 6×6×6 k-mesh, bands at 95 k-points, spin-polarised): 34 s on 16 vCPUs (AMD EPYC).", "Our DFT code, PBEsol+U single point with band energies, 2 runs (12 atoms, 6×6×6 k-mesh, spin-polarised): 35 s (bands at 17 k-points) and 40 s (bands at 13 k-points) on 4 vCPUs (AMD EPYC).", "Our DFT code, PBEsol+U DFPT permittivity and Born charges with their ground state (12 atoms, 6×6×6 k-mesh, 6×6×6 k-mesh for the field's response in a reduced basis, 800-point k-mesh for the sum of the electric susceptibility, spin-polarised): 3.1 min on 16 vCPUs (AMD EPYC).", "phonopy, phonon spectrum and thermal properties from given force constants (12 atoms): 5 s on 4 vCPUs (AMD EPYC).", "phonopy, phonon density of states from given force constants (12 atoms): 3 s on 4 vCPUs (AMD EPYC).", "Together these used 13 vCPU-hours."]}}